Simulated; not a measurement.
{"step": "Mo(N(CH3)2)4* → Mo(CH3NCH2)(N(CH3)2)3* + H*", "covered_by": "H*, 8 in the cell, or 4.8 a nm²", "face": "tetragonal MoSi₂(112)", "about": "Part of a network of reactions for the thermal atomic layer deposition of MoSi2 on itself. The slab was cut from the crystal at rev-vdW-DF2's lattice (a = 3.215, c = 7.867 Å), and is 8.3 Å thick, with its lowest 57% of atoms held and Si outermost. In rev-vdW-DF2 it had the lowest surface energy of 19 endings of 9 low-index faces that aren't polar, each in its smallest cell, at chemical potentials midway between those of the film's equilibria with its two neighbouring solids. In rev-vdW-DF2's tests of this slab with Cl, CO and an adatom, a finer k-mesh than the energies' moved an energy of adsorption by up to 0.02 eV (1.8%), a wider cell (where the site was the same) by 0.03 eV (2.3%), and more held layers by 0.09 eV (7.4%), where the percentages are of those energies' mean size. Its outer atoms shift off their symmetric places, in patterns that lie within 0.02 eV a cell of one another. The film is taken to be this form of the crystal, though it may grow in another, or be amorphous.", "method": "Plane-wave PAW DFT in our DFT code. rev-vdW-DF2 made the structures and vibrations, from starts that learned potentials proposed, and r²SCAN+rVV10, optB88-vdW and RPBE are single points on those structures. optB88-vdW is close kin to rev-vdW-DF2, so their agreement shows little. RPBE has no dispersion, so it binds large fragments too weakly, to the slab and to each other. A star marks what is adsorbed. Energies are electronic, with no zero-point energy unless they say so. PET-MAD ran with D3 dispersion. The slab is Mo32Si80, with its lowest 64 atoms held, in a cell of 1.65 nm² by 27.5 Å, with a dipole correction. Its k-mesh is 2×2 shifted for structures and 2×2 shifted for energies, which are extrapolated from a Gaussian smearing of 0.2 eV. Each energy had a search for lower electronic states. rev-vdW-DF2's also tested for a magnet, and the other methods have spin only where it found one. In a bond or a structure the slab's atoms are marked (s) and the layer's (l), and z is from the slab's highest atom under the layer alone. Atoms count as bonded within 1.22 times the sum of their covalent radii plus 0.1 Å, and hollows of different stacking aren't told apart. Wavenumbers are with the slab held still, so by the reduced mass the stretch of a bond to one of its atoms is too low, by up to about half where that atom is much the lighter. The layer is held still too, so the stretch of a heavy atom's bond to one of its light atoms can be several times too low. The layer's copies are spectators, and whatever the equation names is added to them. Every structure has that same count, which stay whole on the slab but are arranged anew, and its energy is taken against the layer alone, as its own search arranged it, which needn't be the lowest way. What is added can squeeze the spectators into the rest of a small cell, which can cost more than on a wide face at this coverage. Only a metal atom that is added, bare or in a complex, may bond to spectators, and not if one of its ligands is their like. Any other bond to one counts as another species, and so as another step. Whether such a layer would form, or last at a process's temperature, isn't tested here. Each reactant and product is at its lowest found, in a cell of its own with the whole layer. But Mo(N(CH3)2)4* was sought by landing the free molecule, so a lower form may lie behind a barrier. A path may pass through such a form, and the values still count from the given one.", "the_layer_alone_in_rev-vdW-DF2": {"copies_by_their_bonds": {"H to 1 Si": 7, "H to 1 Mo and 1 Si": 1}}, "search": "The learned potential PET-MAD began 18 scans and 40 guesses with the bonds half made, tried tops in 64 further arrangements of the spectators, and refined the lowest. A further search put DFT's top on the clean face among the spectators. Another search began from a low pose of Mo(N(CH3)2)4* that DFT had relaxed. DFT tried only the lowest few paths, and a lower one may exist. Moves between sites, of the spectators too, are taken to be faster than the step.", "known_errors": ["Against 15 barriers of small molecules on Ru, Rh, Ir and NiAl, derived from measurements (three are those of functionals that match molecular beams, one of them RPBE), the mean absolute error was 0.41 eV (46% of the mean size) in rev-vdW-DF2, 0.50 (55%) in r²SCAN+rVV10, 0.35 (39%) in optB88-vdW and 0.16 (18%) in RPBE. On average rev-vdW-DF2 put the 7 from the gas 0.56 eV (77%) too low, the 5 splittings on the surface 0.29 eV (31%) too low and the 3 recombinations 0.28 eV (22%) too high. In rev-vdW-DF2, 29 differences between them of over 0.2 eV (0.87 on average) were 58% off, and 86% had the right sign. So rev-vdW-DF2 missed our pass mark (0.2 eV and 25%, with differences under 50% off and 85% right in sign). RPBE met it. Trends between faces are barely tested. No measured case had a halogen, a precursor or a large ligand, or was on Mo or a silicide.", "In all 26 whole reactions that were checked against tabulated enthalpies (of metal halides, carbonyls and RuO₄), all four methods put the way from the gaseous precursor to the film too far uphill, by a mean 1.6 to 1.9 eV a molecule (47% to 57% of the mean size). Their spread doesn't show this error, and how it's shared among the steps is unknown.", "That check is of clean faces. Among spectators only two values were checked, water's binding among O on Ru and CO's barrier to burning among O on Rh (with 0.44 of a layer, against the measured 0.5), and the mean absolute error was 0.18 eV (20% of the mean size) in rev-vdW-DF2, 0.33 (37%) in r²SCAN+rVV10, 0.18 (21%) in optB88-vdW and 0.27 (30%) in RPBE. These are too few for a pass.", "A lower arrangement may exist. A fragment that is no step's reactant has seldom had such a start.", "Of 161 random states and tops on covered faces, a search twice as long from another seed found one lower by over 0.1 eV for 29 (18%), by 1.12 eV at most, and only a higher one for 25. It found one for 1 of the 2 that had none.", "In 14 random cases with no spin in the narrower cells, VASP's r²SCAN+rVV10 gave the saddles' heights over their two ends within 0.008 eV of this program's on average (1.0% of their mean size), and 0.04 eV at worst."], "outcome": "The top is a saddle that was converged on DFT's forces, with a negative curvature along its mode. DFT relaxations from its two sides gave the structures before and after it. Those could stop at 0.05 eV/Å, so either may be a shelf and no true minimum.", "top_above_the_reactants_eV": {"covered": {"rev-vdW-DF2": 0.96, "r²SCAN+rVV10": 0.93, "optB88-vdW": 1.02, "RPBE": 1.13, "range": "0.20 eV, 20% of their mean size (0.09 eV without RPBE)"}}, "top_above_the_free_molecule_eV": {"covered": {"rev-vdW-DF2": -2.24, "r²SCAN+rVV10": -2.59, "optB88-vdW": -2.18, "RPBE": 1.03, "range": "3.62 eV, 180% of their mean size (0.41 eV without RPBE)", "signs": "differ, but only by RPBE's"}, "clean": {"rev-vdW-DF2": -1.94, "r²SCAN+rVV10": -2.22, "optB88-vdW": -1.99, "RPBE": 0.92}}, "rise_of_the_top_from_the_clean_face_eV": {"rev-vdW-DF2": -0.29, "r²SCAN+rVV10": -0.37, "optB88-vdW": -0.19, "RPBE": 0.12, "range": "0.49 eV, 202% of their mean size (0.18 eV without RPBE)", "signs": "differ, but only by RPBE's"}, "rates": {"about": "By transition-state theory, at kT/h over the highest in free energy of the top and the two sides, with no tunnelling, diffusion or count of equivalent paths. Where two fragments meet, a constant is per site, and is to be multiplied by both coverages. The adsorbate's atoms vibrate harmonically on a rigid slab, with imaginary modes and those under 50 cm⁻¹ raised to that, which understates the entropy of what is loosely bound. They leave out the layer's own vibrations and the entropy of its arrangements. The products apart have no energy here, so no rise to them is counted.", "°C": [200, 300, 400], "forward": {"rev-vdW-DF2_zero_point_change_to_the_top_eV": -0.2, "rev-vdW-DF2_prefactor_over_the_top_at_300_°C_per_s": "1.1e+13", "log10_rate_constant_per_s": {"rev-vdW-DF2": [4.8, 6.3, 7.4], "r²SCAN+rVV10": [5.1, 6.6, 7.6], "optB88-vdW": [4.2, 5.8, 6.9], "RPBE": [3.0, 4.8, 6.1], "range": [2.1, 1.8, 1.5], "range_without_RPBE": [0.9, 0.8, 0.7]}}, "from_the_gas": {"about": "Of an ideal gas that is trapped at every collision, and then either leaves or takes this step, on 15 sites a nm². It assumes a free way to where the path begins, which may be a ready hole in the layer, so the real chance may be orders of magnitude lower.", "collisions_per_site_and_s_at_10_Pa": [4900.0, 4400.0, 4100.0], "log10_chance_per_collision_if_the_way_in_is_free": {"rev-vdW-DF2": [0.0, 0.0, 0.0], "r²SCAN+rVV10": [0.0, 0.0, 0.0], "optB88-vdW": [0.0, 0.0, 0.0], "RPBE": [-21.1, -19.1, -17.6], "range": [21.1, 19.1, 17.6], "range_without_RPBE": [0.0, 0.0, 0.0]}}}, "in_rev-vdW-DF2": {"apart": {"Mo(N(CH3)2)4*": "Mo to 1 Mo and 2 Si; N to 1 Si (×2)", "H*": "H to 1 Mo and 1 Si"}, "along_the_path": {"before": {"eV_against_the_top_on_the_structures_mesh": -0.99, "parting_C2–H5_Å": 1.11, "bonded": "Mo to 1 Mo and 2 Si; N to 1 Si (×2)"}, "top": {"eV_against_the_top_on_the_structures_mesh": 0.0, "parting_C2–H5_Å": 1.62, "bonded": "Mo to 1 Mo and 3 Si; H to 1 Mo; N to 1 Si (×2)"}, "after": {"eV_against_the_top_on_the_structures_mesh": -0.28, "parting_C2–H5_Å": 2.65, "bonded": "Mo to 1 Mo and 2 Si; H to 1 Mo and 1 Si; N to 1 Si (×2)"}}, "at_the_top": {"bonds_to_the_slab_Å": {"Mo1–Mo(s)": [2.72], "Mo1–Si(s)": [2.84, 2.92, 3.17], "H5–Mo(s)": [1.93], "N24–Si(s)": [1.85], "N33–Si(s)": [1.84]}, "own_bonds_Å": {"Mo1–N6": 2.06, "C2–N6": 1.33, "N6–C7": 1.48, "Mo1–N15": 1.99, "C11–N15": 1.45, "N15–C16": 1.45, "Mo1–N24": 2.28, "C20–N24": 1.49, "N24–C25": 1.48, "Mo1–N33": 2.38, "C29–N33": 1.48, "N33–C34": 1.48}, "bader_charge_e": -0.74, "bader_charges_e": {"Mo1": 1.35, "C2": 0.47, "N6": -1.14, "C7": 0.3, "C11": 0.32, "N15": -1.03, "C16": 0.34, "C20": 0.29, "N24": -1.35, "C25": 0.28, "C29": 0.3, "N33": -1.35, "C34": 0.3}, "work_function_eV": {"the_layer_alone": 4.91, "with_it": 3.5}, "moment_of_the_cell_μB": 0.17, "wavenumbers_cm-1": "754i 59 70 82 96 113 121 141 143 155 158 162 179 196 209 221 227 247 258 263 267 271 281 300 304 309 318 328 341 363 373 400 418 460 467 512 516 524 532 567 727 884 889 907 922 963 996 1003 1023 1044 1064 1066 1071 1080 1088 1093 1096 1125 1128 1129 1178 1194 1196 1212 1246 1352 1375 1376 1379 1382 1399 1403 1407 1410 1416 1419 1423 1428 1430 1435 1438 1439 1444 1450 1452 1460 1462 1473 2851 2868 2881 2892 2905 2911 2913 2917 2927 2958 2967 2974 2978 2979 2982 2992 3035 3036 3049 3056 3067 3070 3079", "to_the_nearest_spectators_Å": ["H4–H(l) 2.09", "H9–H(l) 2.25", "H36–H(l) 2.35"], "structure_Å": "Mo1 0.00 0.00 1.51; C2 2.64 -1.43 1.86; H3 3.04 -0.64 1.22; H4 3.36 -2.02 2.44; H5 2.83 -2.34 0.54; N6 1.41 -1.25 2.35; C7 1.11 -2.10 3.52; H8 1.85 -1.89 4.31; H9 1.16 -3.16 3.26; H10 0.12 -1.87 3.91; C11 -1.99 1.92 2.93; H12 -2.35 2.04 1.90; H13 -1.67 2.91 3.29; H14 -2.84 1.60 3.56; N15 -0.90 0.96 3.01; C16 -0.45 0.80 4.38; H17 -0.28 1.78 4.86; H18 -1.21 0.27 4.99; H19 0.49 0.24 4.44; C20 -2.95 -1.05 2.41; H21 -3.29 -0.07 2.06; H22 -2.75 -1.00 3.49; H23 -3.76 -1.78 2.23; N24 -1.72 -1.48 1.69; C25 -1.50 -2.91 2.05; H26 -2.34 -3.52 1.69; H27 -1.45 -3.00 3.15; H28 -0.58 -3.28 1.60; C29 2.82 1.65 2.58; H30 2.56 1.46 3.63; H31 3.48 0.84 2.23; H32 3.39 2.59 2.52; N33 1.58 1.76 1.77; C34 0.92 3.00 2.23; H35 1.57 3.88 2.04; H36 -0.03 3.15 1.72; H37 0.74 2.94 3.32; Mo(s) 0.01 0.24 -1.19; Si(s) 0.80 -2.18 -0.65; Si(s) -1.97 -1.24 -0.12; Si(s) 1.79 1.70 -0.06; Mo(s) 3.20 -2.95 -1.26; H(l) 5.17 -1.71 1.44; H(l) 1.53 -4.49 1.48; H(l) -1.44 5.01 1.47"}}, "doubts": ["The barrier to getting through the layer from the gas has no estimate here, and may be what limits this step."], "notes_on_the_results": {"doubts": ["The top, with the layer, moves an atom of the slab by about 0.76 Å, so it doesn't simply lie on the face as that was cut."]}, "run_times": ["a search for a fragment's layers with the learned potential PET-MAD (151 atoms): 2,622 s on 16 vCPUs (AMD EPYC).", "anneals by molecular dynamics, and relaxations with a learned potential, and not DFT (120 atoms): 87 s on one shared H100.", "relaxations with a learned potential, and not DFT (120 atoms): 2 s on one shared H100.", "rev-vdW-DF2 relaxation of a slab in our DFT code, 4 runs (120 atoms): 91 to 172 s each on 16 vCPUs (AMD EPYC, Intel Xeon).", "rev-vdW-DF2 single point on a slab in our DFT code, with a search for lower electronic states, 4 runs (120 to 157 atoms): 25 to 524 s each on 16 vCPUs (AMD EPYC, Intel Xeon).", "a search for a fragment's poses with the learned potential PET-MAD (149 atoms): 2,435 s on 16 vCPUs (AMD EPYC).", "a search for a step's saddles with the learned potential PET-MAD, 4 runs (149 to 157 atoms): 1,048 to 6,017 s each on 16 vCPUs (AMD EPYC, Intel Xeon).", "a search for a fragment's poses among spectators with the learned potential PET-MAD (157 atoms): 1,037 s on 16 vCPUs (AMD EPYC).", "rev-vdW-DF2 search for a saddle and its ends in our DFT code, with the learned potential PET-MAD choosing the steps, 2 runs (157 atoms): 2,203 to 3,083 s each on 16 vCPUs (AMD EPYC).", "r²SCAN+rVV10 single point on a slab in our DFT code, with a search for lower electronic states, 2 runs (120 to 157 atoms): 76 to 1,085 s each on 16 vCPUs (AMD EPYC, Intel Xeon).", "optB88-vdW single point on a slab in our DFT code, with a search for lower electronic states, 2 runs (120 to 157 atoms): 56 to 295 s each on 16 vCPUs (AMD EPYC, Intel Xeon).", "RPBE single point on a slab in our DFT code, with a search for lower electronic states, 2 runs (120 to 157 atoms): 77 to 352 s each on 16 vCPUs (Intel Xeon).", "rev-vdW-DF2 force constants of an adsorbate by finite differences in our DFT code, 7 runs (157 atoms): 1,154 to 3,325 s each on 16 vCPUs (AMD EPYC, Intel Xeon)."]}